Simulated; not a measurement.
{"formula": "VNi9Al2", "space_group": "P4/mmm", "property": "magnetic ordering temperature, exchange couplings and magnons", "method": {"name": "r²SCAN linear response, with a classical Monte Carlo", "program": "The DFT code and UppASD 6.0.2"}, "notes": ["The spins are turned slightly, with all the electrons free to relax, and the energy is mapped on E = −Σ J e·e over pairs of unit vectors, so a positive J favours parallel spins.", "The Curie–Weiss temperature is much rougher than an ordering temperature, and can have the wrong sign where couplings compete.", "A coupling's neighbours are the number of such pairs that an atom of its first site has, on average.", "An element's sites are numbered as they come in the structure."], "caution": "Some of these results are doubtful; see the notes after them.", "structure": {"cell": {"a": 3.526, "c": 10.514}, "sites": [["V", "1a", 0, 0, 0], ["Ni", "1c", 0.5, 0.5, 0], ["Ni", "2e", 0, 0.5, 0.5], ["Ni", "2h", 0.5, 0.5, 0.3324], ["Ni", "4i", 0, 0.5, 0.1631], ["Al", "2g", 0, 0, 0.3349]], "relaxed_in": "r²SCAN", "starting_structure": "a calculated one from the Materials Project"}, "values": {"curie_temperature_K": 54, "mean_field_temperature_K": 74, "curie_weiss_temperature_K": 53, "model_keeps_the_order": true, "magnon_bandwidth_meV": 324, "spin_wave_stiffness_meV_Å2": 469, "exchange_stiffness_pJ_per_m": 1.2, "mean_spins_with_what_they_induce_μB": {"V": 0.15, "Ni2": 0.21, "Ni3": 0.19}, "chief_couplings": [{"pair": "Ni2–Ni2", "distance_Å": 2.49, "neighbours": 4, "spins": "parallel", "J_meV": 2.74}, {"pair": "Ni2–Ni2", "distance_Å": 3.53, "neighbours": 2, "spins": "parallel", "J_meV": -0.35}, {"pair": "Ni2–Ni2", "distance_Å": 3.53, "neighbours": 2, "spins": "parallel", "J_meV": 0.28}, {"pair": "Ni2–Ni2", "distance_Å": 4.99, "neighbours": 4, "spins": "parallel", "J_meV": 0.34}, {"pair": "Ni2–Ni3", "distance_Å": 2.49, "neighbours": 4, "spins": "parallel", "J_meV": 2.25}, {"pair": "Ni2–Ni3", "distance_Å": 5.57, "neighbours": 4, "spins": "parallel", "J_meV": 0.24}, {"pair": "Ni3–Ni3", "distance_Å": 3.53, "neighbours": 1, "spins": "parallel", "J_meV": -0.53}, {"pair": "Ni3–Ni3", "distance_Å": 3.53, "neighbours": 4, "spins": "parallel", "J_meV": 0.12}, {"pair": "V–V", "distance_Å": 3.53, "neighbours": 4, "spins": "parallel", "J_meV": -0.02}, {"pair": "V–Ni3", "distance_Å": 4.29, "neighbours": 8, "spins": "opposed", "J_meV": -0.29}]}, "ground_state": {"method": "r²SCAN", "program": "dft", "energy_above_hull_meV_per_atom": 0, "magnetic_order": "ferrimagnetic", "kind_of_order_is_decided_in_this_method": false}, "notes_on_the_results": {"notes": ["No d or f shell in it has a moment of over 0.25 μB, so the model takes the atoms with the largest moments for its spins. Such moments needn't act as rigid spins, so its temperatures may be far off.", "In this calculation it is a metal. The spins of V are given the atoms' own moments, by Hirshfeld's partitioning, since the DFT code's figure for the moment that turns with each is much smaller, or of the other sign. The magnons depend on that choice, and are rough.", "All of one atom's couplings add up to: V +5.49, Ni2 +23.8, Ni3 +14.3 meV. In such a sum each counts as positive where it favours this order. The model fades them out between 12 and 24 Å, and each sum is of the faded ones, though the chief couplings are given whole. In the model, parallel spins lie 2.4 meV per spin above this order, with the structure held.", "In the model this order is stable against every small turn, so no spiral, canting or other order lies lower.", "Moments this small change their size as they turn, which the model leaves out, so the temperatures may be wrong by a factor of two or more. In a ferrimagnet the Curie–Weiss temperature describes only the susceptibility far above the transition, and says little about the transition itself.", "The magnons are from linear spin-wave theory without anisotropy. Their stiffness is the geometric mean of three principal values that run from 440 to 540 meV Å². The stiffness is for the crystal's own net moment, which is 1.23 times the sum of the model's spins. The higher magnons would be broadened by the electrons' spin flips. The model holds these small moments at a fixed size, so its magnons may be far off.", "The response is on a k-mesh of 980 points, with a smearing of 0.1 eV.", "A metal's distant couplings converge slowly. In our test on 142 metals of up to 16 atoms, by the force theorem, a k-mesh 1.5 times as fine, with the couplings faded out by 36 Å, changed the mean-field temperature by a median 1%. It changed those stiffnesses and magnon speeds that we would give as values by a median 3%, and one in ten by over 14%, and it reversed the order's stability against small turns in 9 of the metals.", "The remaining notes are on the crystal's structure and ground state.", "The magnetic order is undecided, since the lowest states are too close to rank with confidence. DFT often gives a metal weak moments that the real one lacks, so this one's may not be real."]}, "run_times": {"this_property": ["r²SCAN single point (12 atoms, 128 k-points, spin-polarised, light settings): 22 s on 4 vCPUs (Intel Xeon).", "r²SCAN single point with exchange couplings (12 atoms, 980 k-points, spin-polarised): 17 min on 16 vCPUs (Intel Xeon).", "UppASD, classical Heisenberg Monte Carlo temperature scan with the model's ground state and spin waves (5 spins and 5,586 couplings per cell, supercells of some thousands of spins): 5.6 min on 4 vCPUs (AMD EPYC).", "Together these used 5.0 vCPU-hours."]}}